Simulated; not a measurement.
{"formula": "ScZrMo4", "space_group": "F-43m", "property": "dilute substitutional solute", "of": {"solute": "Si"}, "method": {"name": "r²SCAN supercell, relaxed in a fixed cell and corrected for its strain", "program": "dft", "known_error": "In pure non-magnetic metals, plain r²SCAN missed 22 measured heats of solution by 0.13 eV on average and up to 0.5, 32 changes of volume by 0.6 Å³ and up to 3.8, with transition metals' the worst, and 18 bindings with a vacancy by 0.07 eV and up to 0.2, and all three heats at saturation were 0.3 to 0.7 eV too high; no compound was checked."}, "notes": ["One atom of Si took the place of one of Mo or Sc or Zr in a supercell of 48 atoms that repeats every 10.7 Å, and the atoms were relaxed in the fixed cell. Each of three unlike sites was calculated."], "structure": {"cell": {"a": 7.579}, "sites": [["Sc", "4a", 0, 0, 0], ["Zr", "4c", 0.25, 0.25, 0.25], ["Mo", "16e", 0.6252, 0.6252, 0.6252]], "relaxed_in": "r²SCAN", "starting_structure": "a calculated one from the Alexandria database"}, "values": {"replaces": "Mo", "heat_of_solution_from_its_element_eV": -1.22, "chemical_potential_of_the_replaced_atom_for_that_heat_from_its_element_eV": 0.0, "heat_of_solution_at_saturation_eV": 0.94, "change_of_volume_Å3_per_solute_atom": -3.5}, "ground_state": {"method": "r²SCAN", "program": "dft", "energy_above_hull_meV_per_atom": 4, "magnetic_order": "none"}, "notes_on_the_results": {"notes": ["Its heat of solution on Mo is −1.22 eV, counted from Si (space group Fd-3m), so dissolving it gives off heat. That is for the growth of the host that favours the solute most, with a chemical potential, counted from the element at 0 K, of 0.00 eV for Mo, in equilibrium with elemental Mo. The heat would be 1.13 eV on Sc and 1.17 eV on Zr, in the growth that favours each. At saturation the heat on Mo is 0.94 eV, with chemical potentials, counted from the elements at 0 K, of −2.16 eV for Si and 0.00 eV for Mo, in equilibrium with elemental Mo, elemental Sc and solid Sc₅Si₃ from the Materials Project. The higher the heat at saturation, the less dissolves.", "With the Si on Mo, relaxing moves the nearest atoms: 6 Mo by 0.02 Å inwards; 3 Sc by 0.01 Å inwards; 3 Zr by 0.03 Å inwards. The Si stays on the site, and as nearest neighbours has 6 Mo at 2.66 Å, 3 Zr at 3.11 Å and 3 Sc at 3.13 Å. By the cell's stress and the host's bulk modulus, each atom of Si would shrink the crystal by 3.5 Å³, or 19% of a mean atom's volume. This state has no moments, and no run started with one on the solute.", "On Sc the Si would change the volume by −7.5 Å³, and has 12 Mo at 3.11 Å and 4 Zr at 3.25 Å. On Zr it would change the volume by −7.4 Å³, and has 12 Mo at 3.11 Å and 4 Sc at 3.26 Å.", "No site between the atoms was calculated. Each cell was relaxed again after the Si had been pushed 0.3 Å off its place, so that no symmetry could hold it. That gained no more than 0.02 eV. A lower form may still have been missed. Zero-point motion and the entropy of vibrations are left out."]}, "run_times": {"this_property": ["Choice of a supercell: 3 s on 16 vCPUs (AMD EPYC).", "r²SCAN single point, 3 runs (6 atoms, 12×12×12 k-mesh): 22 to 24 s each on 4 vCPUs (Intel Xeon), summing to 68 s.", "r²SCAN single point, 6 runs (48 atoms): from 15 s (16 k-points, spin-polarised) to 2.0 min (6×6×6 k-mesh) on 16 vCPUs, summing to 5.8 min.", "r²SCAN relaxation in a fixed cell, 9 runs (48 atoms, 16 k-points): from 15 s (4 steps) to 59 s (5 steps) on 16 vCPUs, summing to 4.3 min.", "Together these used 2.8 vCPU-hours.", "Its runs, timed or not, include those on the perfect crystal, but not any shared ones behind its elements' energies and its competing phases."]}}